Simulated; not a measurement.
{"property": "migration barrier of a dopant or an impurity", "host": "SiC", "host_structure": "4H", "guest": "Cu", "defect": "interstitial Cu", "charge": 1, "unpaired_electrons": 0, "choice_of_charge": "A rough first look in r²SCAN tried the charges +2, +1 and 0, and set aside +2 and 0, for which it had no lowest form that held its carriers. This one was taken as the only one left. It needn't be the stable one at a given Fermi level.", "definition": "The highest point of the lowest path that was found on which the guest can travel without end in at least one direction, counted from the defect's lowest form (a form is a relaxed local minimum), at a fixed charge and spin. As for diffusion in equilibrium, the path needn't pass through that form, though a guest that starts there has to get out of it first. The guest may take a host atom's site while that atom stays beside it (within 3.3 Å for the lowest form, unless the path has a lower one, and about 4.7 Å on the way, or 0.3 Å more in the larger cell). It leaves out the energy to form the defect, and any trapping at others.", "method": "Plane-wave PAW DFT in our DFT code, on the host's r²SCAN lattice, with the supercell fixed and all atoms free. Forms were relaxed from many starts and joined by climbing-image elastic bands, in r²SCAN at 420 eV, in 96 sites with one mean-value k-point. The search then went on from its low forms and hops in 400 sites with one mean-value k-point. In all it took 75 relaxations and 48 bands in r²SCAN. r²SCAN's barrier is from single points on the deciding structures, at 520 eV with 2×2×2 k-points. HSE06's adds to each of those the change from r²SCAN to HSE06 in the 96-site cell, where both relaxed the forms and the bands. HSE06 had no search of its own. The barrier has no spin polarisation. Single points at 420 eV, with the searches' k-points, then tested the lowest form and the highest saddle against r²SCAN's triplet and, if that lay under 2.5 eV above, against a start with opposite spins. Warnings about magnetism can come from those. A charged cell has a uniform background, and no correction, which would nearly cancel in a barrier. There is no zero-point, thermal, spin–orbit or added dispersion term.", "known_errors": "Against measured barriers of interstitials, r²SCAN missed 13 in covalent semiconductors, mostly silicon, by 0.11 eV on average (at worst 0.75 too low); 5 of H, Li and He in TiO₂, SnO₂ and In₂O₃ by 0.42 eV on average (at worst 1.15 too low); and 10 loosely measured ones, most in nitrides, by 0.43 eV on average (at worst 1.15 too low). HSE06 did about as well. None was of a halogen or in HfO₂, ZrO₂ or Al₂O₃, and a measured barrier can include trapping or be along a harder direction. The search can miss a lower form or path. A second one, with other random starts and twice the effort, moved 3 of 97 barriers by over 0.1 eV. VASP, on the same structures, came within 0.02 eV of 18 r²SCAN barriers of closed-shell defects in hosts with a gap, on average, and 0.11 at worst.", "migration_barrier_eV": {"r2SCAN": 1.67, "HSE06": 1.65}, "r2SCAN_barrier_is_for_travel": "in all three dimensions, to within about 0.05 eV", "directions": {"about": "These are r²SCAN's as relaxed, and those by extent count from form A. Directions and planes are in the conventional cell, and stand for their equivalents, which together may span more dimensions than one path does. All but the lowest had a lighter search, and so are upper bounds.", "r2SCAN_barriers_by_extent_of_travel_eV": {"within the (0 0 1) plane": 1.67, "in all three dimensions": 1.68}}, "path": {"about": "Structures and energies here are r²SCAN's as relaxed, before the final single points, and energies count from form A. A letter stands for all of a form's copies by symmetry, and a hop may be taken either way. Up to five of the lowest forms are listed, with those on the path. Other atoms than those named may lie well off their sites.", "forms": {"A": {"r2SCAN_energy_eV": 0.0, "is": "Cu between the sites. Nearest to the guest are 4 C at 1.96 to 1.97 Å and 6 Si at 2.30 to 2.31 Å."}, "B": {"r2SCAN_energy_eV": 0.32, "is": "Cu between the sites. Nearest to the guest are 3 C at 1.95 Å and 6 Si at 2.28 to 2.31 Å."}, "C": {"r2SCAN_energy_eV": 1.61, "is": "Cu between the sites. Nearest to the guest are 4 Si at 2.07 to 2.09 Å and 6 C at 2.20 to 2.24 Å."}, "D": {"r2SCAN_energy_eV": 1.67, "is": "Cu between the sites. Nearest to the guest are 1 C at 1.81 Å, 4 Si at 1.97 to 2.18 Å and 3 C at 2.05 to 2.07 Å."}}, "hops": [{"hop": 1, "between": ["A", "C"], "largest_moves": "Cu by 1.9 Å", "r2SCAN_energies_along_it_eV": [0.0, 0.48, 1.34, 1.67, 1.61], "is_the_highest": true}], "a_sequence_of_hops_that_repeats": [1, 1], "at_the_highest_saddle": "Nearest to the guest are 3 C at 2.03 to 2.04 Å, 3 Si at 2.04 to 2.05 Å, 1 Si at 2.33 Å and 3 C at 2.46 to 2.48 Å."}, "r2SCAN_as_relaxed_by_sites_in_the_supercell_eV": {"96": 1.68, "400": 1.67, "96, for the larger cell's form and saddle": 1.68}, "structures": {"about": "The cells are the host's r²SCAN ones. The atoms are those within 4.5 Å of the guest, in Å from it, as r²SCAN relaxed them. The saddle needn't lie beside the lowest form.", "space_group": "P6_3mc (186)", "conventional_cell_ang": [[3.078, 0.0, 0.0], [-1.539, 2.665, 0.0], [0.0, 0.0, 10.077]], "supercell_ang": [[15.388, 0.0, 0.0], [-7.694, 13.326, 0.0], [0.0, 0.0, 20.153]], "lowest_form": ["Cu 0.00 0.00 0.00", "C -1.60 0.93 0.65", "C 0.00 -1.85 0.65", "C 1.61 0.93 0.65", "C 0.00 0.00 -1.97", "Si 0.00 1.88 1.33", "Si -1.62 -0.94 1.33", "Si 1.63 -0.94 1.33", "Si -1.62 0.94 -1.34", "Si 1.62 0.94 -1.34", "Si 0.00 -1.87 -1.34", "C -3.10 -1.79 0.62", "C 0.00 3.58 0.62", "C 3.11 -1.79 0.62", "C -3.10 -0.01 -1.91", "C -1.54 2.69 -1.91", "C -1.56 -2.69 -1.91", "C 1.55 2.69 -1.91", "C 0.00 1.78 3.18", "C 1.56 -2.69 -1.91", "C 3.11 -0.01 -1.91", "C -1.54 -0.89 3.18", "C 1.55 -0.89 3.18", "Si -3.09 -1.78 -1.27", "Si 0.00 3.56 -1.27", "Si 3.09 -1.78 -1.27", "Si -3.11 1.80 1.27", "Si 3.11 1.80 1.27", "Si 0.00 -3.60 1.27", "Si 0.00 0.00 -3.84", "Si -1.55 0.89 3.79", "Si 1.55 0.89 3.79", "Si 0.00 -1.79 3.79"], "highest_saddle": ["Cu 0.00 0.00 0.00", "C 0.35 -1.64 1.15", "C -1.24 1.12 1.15", "Si 0.40 0.23 1.99", "C -1.24 -0.72 -1.45", "Si 0.39 -1.79 -0.90", "Si -1.36 1.24 -0.90", "Si 1.90 1.10 -0.79", "C 1.89 1.09 1.15", "C 1.89 -0.73 -1.43", "C 0.31 2.00 -1.43", "Si -1.21 -2.49 1.76", "Si -2.76 0.20 1.76", "Si -2.76 -1.60 -0.78", "C -2.74 -1.58 1.11", "Si 1.89 -2.49 1.76", "Si -1.22 2.88 1.76", "Si -1.22 -0.70 -3.33", "C -2.86 2.03 -1.45", "C 0.33 -3.49 -1.45", "C 0.33 0.19 3.78", "Si 3.43 0.19 1.76", "Si 1.87 2.87 1.76", "Si 3.42 -1.60 -0.77", "Si 0.32 3.77 -0.77", "Si 1.87 -0.71 -3.32", "Si 0.32 1.98 -3.32", "C 3.41 -1.59 1.12", "C 0.33 3.75 1.12", "C 3.41 1.97 -1.40", "C 0.33 -1.60 -3.93", "C -1.22 1.08 -3.93", "C 1.86 1.07 -3.93"]}, "warnings_in_any_run_including_those_set_aside": {"cutoff_below_recommended": "The cutoff of 420 eV is below the recommended 500 eV.", "lost_moment": "An atom or the cell lost its initial magnetic moment.", "neb_end_point": "The first end point is at least 1.607 eV higher than another geometry on the same side of the energy maximum, so the barrier from this end point is underestimated."}, "run_times": ["a first look at one charge, with several r²SCAN relaxations side by side, in our DFT code (97 atoms): 129 s on 16 vCPUs (AMD EPYC).", "a stretch of the search, which is many r²SCAN relaxations and elastic bands, in our DFT code, 3 runs (97 to 401 atoms): 65 to 4,070 s each on 16 vCPUs (AMD EPYC).", "r²SCAN single point, in our DFT code, 2 runs (97 atoms): 15 to 25 s each on 16 vCPUs (AMD EPYC).", "r²SCAN single point, at the higher cutoff and on the finer mesh, in our DFT code, 4 runs (401 atoms): 333 to 400 s each on 16 vCPUs (AMD EPYC).", "relaxations in r²SCAN and then in HSE06, in our DFT code (97 atoms): 60 s on 16 vCPUs (AMD EPYC).", "elastic bands in r²SCAN and then in HSE06, with their ends' relaxations, in our DFT code, 3 runs (97 atoms): 204 to 386 s each on 16 vCPUs (AMD EPYC).", "HSE06 single point, in our DFT code (97 atoms): 46 s on 16 vCPUs (AMD EPYC).", "r²SCAN single points that test a closed shell against spin-polarised states, in our DFT code, 3 runs (97 to 401 atoms): 40 to 401 s each on 16 vCPUs (AMD EPYC)."]}